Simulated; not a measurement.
{"formula": "Zr2Se2S", "space_group": "C2/c", "property": "Bader charges", "method": {"name": "r²SCAN, with Bader's analysis of the density", "program": "our DFT code", "known_error": "In our tests on over 100 crystals, our DFT code's and VASP's mean charges of an element differed by 0.01 e in the median, and by about 0.3 e at most, in perchlorates, where our DFT code's match a calculation with all the electrons."}, "notes": ["A Bader charge is not an oxidation state: in a salt it's usually smaller, and in an alloy it also counts how the atoms share the space.", "Our own script averages the atoms' charges, and gives any maximum of the density on a bond between two like atoms of a non-metal or metalloid to those atoms.", "Electrons between the atoms, as in an electride, count as an atom's unless the density has a maximum there."], "values": {"mean_charges_e": {"Zr": 1.85, "Se": -1.18, "S": -1.34}, "mean_basin_volumes_Å3": {"Zr": 13.9, "Se": 29.3, "S": 25.6}}, "structure": {"cell": {"a": 6.473, "b": 11.337, "c": 6.448, "beta": 108.86}, "sites": [["Zr", "8f", 0.2325, 0.0781, 0.0047], ["Se", "4e", 0, 0.4087, 0.25], ["Se", "4e", 0, 0.748, 0.25], ["S", "4e", 0, 0.0857, 0.25]], "relaxed_in": "r²SCAN", "starting_structure": "a calculated one from the Alexandria database"}, "ground_state": {"method": "r²SCAN", "program": "our DFT code", "energy_above_hull_meV_per_atom": 60, "magnetic_order": "none"}, "notes_on_the_results": {"notes": ["The remaining notes are on the crystal's structure and ground state.", "Another structure of this formula, one from Alexandria in space group Immm, lies 18 meV per atom below the crystal."]}, "run_times": {"this_property": ["Our DFT code, r²SCAN single point with Bader charges (10 atoms, 432 k-points): 26 s on 16 vCPUs (Intel Xeon)."]}}